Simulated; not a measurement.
{"material": "amorphous La₄₇Sr₃₀Al₁₂Si₁₁ oxide", "family": "amorphous high-κ oxides", "design": {"base": "La", "second": "Si", "second_percent": 11, "third": "Al", "third_percent": 12, "fourth": "Sr", "fourth_percent": 30, "nitrogen": 0}, "nominal_atomic_percent": {"Al": 4.99, "La": 19.54, "O": 58.42, "Si": 4.57, "Sr": 12.47}, "method": "One cell of this glass, which learned potentials quenched from the melt and DFT then relaxed. One cell's values scatter about the glass's. Springs kept the hot anions from pairing. So fast a quench leaves more disorder than a real glass has, and the composition may really crystallise or unmix. VASP then calculated the cells in r²SCAN+rVV10 at one k-point, without spin. A cell counts as relaxed if no force is over 0.15 eV/Å. A learned potential proposes how the ions follow a strain or a field, and directions in which it slides are pinned. That can leave one cell's modulus a fifth too high. The moduli are Voigt's averages, an upper bound. Neighbours are counted within 1.32 times the cation's usual distance to its three nearest anions, and their means are over the cations. The mean bond length averages each kind of bond's median. The formation energy is from the elements' crystals and molecules, whose runs had their own cutoff and k-meshes, with no correction. The electrons' responses are plain r²SCAN's. The spectrum is of independent electrons on a finer mesh, with the empty bands raised by HSE06's shift. Tauc's line is fitted where α is 30,000 to 200,000 per cm, and no gap is given where it ends well below the cells' lowest transitions. The index is at 633 nm, from ε∞ in a finite field, with that spectrum's dispersion.", "check_against_measurements": {"summary": "Against measurements on dense films and bulk glasses of oxides and oxynitrides, this method's mean error, and its root-mean-square error in a change, were: density 1% low and 5% (45 cases); Young's modulus 18% low and 21% (29 cases); index 1% high and 3% (34 cases); dielectric constant κ 3% low and 37% (76 cases); Tauc gap 13% low and 23% (31 cases, and 1 with no value). Over amorphous materials of all sorts, they were 1% high and 2% for 50 bond lengths, and 1% high and 13% for 53 coordination numbers. No formation energy or thermal conductivity was compared.", "properties": {"density": {"bar": "met", "least_change_taken_as_resolved": "12%"}, "Young's modulus": {"bar": "missed, with an error in a change of 21% (23% among films), against a bar of 11% and 64% for predicting no change", "least_change_taken_as_resolved": "26%"}, "refractive index": {"bar": "missed, with an error in a change of 4.1% among films, against a bar of 3.5% and 19% for predicting no change", "least_change_taken_as_resolved": "7%"}, "dielectric constant κ": {"bar": "missed, with an error in a change of 37% (45% among films), against a bar of 15% and 90% for predicting no change", "least_change_taken_as_resolved": "57%"}, "Tauc gap": {"bar": "missed, with an error in a change of 23%, against a bar of 9% and 39% for predicting no change", "least_change_taken_as_resolved": "26%"}, "mean bond length": {"bar": "missed, with an error in a change of 2.7% among films, against a bar of 2% and 22% for predicting no change", "least_change_taken_as_resolved": "4%"}, "mean coordination number": {"bar": "missed, with an error in a change of 13% (15% among films), against a bar of 10% and 69% for predicting no change", "least_change_taken_as_resolved": "17%"}}}, "known_limit": "In the comparison with measurements, five of nine films with much La or Zr had a calculated κ of 1.6 to 1.8 times the measured one, though two of LaLuO₃ had a third too little. So a rise in κ that comes from adding either may not be real.", "atoms_in_the_cell": {"Al": 5, "La": 19, "O": 57, "Si": 4, "Sr": 13}, "density_g_per_cm3": 5.204, "youngs_modulus_gpa": 76.418, "mean_coordination": 6.049, "mean_bond_length_angstrom": 2.399, "formation_energy_ev_per_atom": -3.425, "static_dielectric_constant": 18.27, "refractive_index": 1.915, "tauc_gap_ev": 4.921, "bulk_modulus_gpa": 70.019, "shear_modulus_gpa": 28.988, "electronic_dielectric_constant": 3.565, "hse06_gap_between_levels_at_gamma_ev": 4.398, "failures": [], "structure_from_the_learned_potential": {"cubic_cell_side_angstrom": 11.674, "positions_angstrom": {"Al": [[10.33, 9.102, 4.422], [7.174, 10.422, 3.229], [0.532, 1.594, 2.337], [5.477, 2.945, 9.2], [8.128, 2.495, 10.669]], "La": [[1.601, 5.323, 1.259], [9.531, 10.934, 0.238], [9.872, 11.557, 7.846], [11.11, 2.995, 6.316], [6.754, 1.795, 1.769], [6.234, 4.745, 3.634], [3.411, 8.781, 9.165], [7.876, 4.938, 8.076], [9.649, 0.352, 3.951], [5.166, 10.007, 0.306], [4.93, 6.043, 11.194], [6.973, 9.169, 5.99], [8.934, 6.243, 5.048], [2.437, 4.617, 8.932], [8.89, 5.474, 11.578], [7.919, 8.577, 9.502], [9.968, 3.645, 2.685], [6.947, 1.976, 5.678], [0.83, 6.089, 5.295]], "O": [[10.356, 7.593, 3.22], [9.002, 1.016, 10.261], [1.2, 0.942, 10.308], [0.655, 7.712, 1.289], [9.165, 1.473, 6.191], [9.933, 9.739, 9.54], [9.732, 7.951, 0.666], [2.04, 5.578, 3.396], [6.415, 2.132, 7.947], [11.572, 1.925, 4.02], [8.535, 9.495, 4.0], [7.488, 4.376, 5.87], [1.982, 0.656, 2.485], [2.887, 10.868, 11.279], [10.315, 5.119, 7.414], [3.783, 2.499, 9.258], [5.341, 9.737, 9.483], [10.625, 7.782, 5.66], [5.372, 6.071, 1.86], [2.173, 7.85, 5.938], [3.114, 1.253, 5.568], [3.645, 6.529, 8.884], [7.44, 10.179, 11.226], [8.377, 5.381, 2.702], [0.074, 4.531, 9.676], [10.848, 5.663, 1.351], [1.292, 10.038, 9.356], [6.364, 2.324, 10.688], [5.35, 2.52, 3.558], [6.793, 7.145, 4.514], [0.807, 3.097, 1.416], [8.254, 2.326, 3.562], [9.83, 6.49, 9.608], [3.854, 8.063, 11.431], [0.218, 1.053, 7.222], [6.608, 11.373, 4.6], [10.671, 4.691, 4.625], [10.67, 1.072, 1.606], [0.257, 10.485, 0.018], [1.555, 4.213, 6.597], [2.996, 9.708, 4.231], [4.981, 0.486, 1.221], [4.472, 5.293, 4.938], [11.275, 10.234, 3.404], [7.781, 10.406, 7.739], [7.187, 6.855, 11.123], [5.928, 9.409, 2.549], [7.4, 7.255, 7.483], [8.573, 3.088, 0.614], [5.709, 4.678, 9.02], [8.027, 11.472, 2.117], [10.463, 10.416, 5.854], [0.531, 6.8, 8.486], [4.621, 8.696, 6.154], [2.504, 10.222, 6.864], [3.024, 4.531, 11.285], [8.857, 3.804, 9.802]], "Si": [[1.385, 11.036, 10.654], [3.102, 9.18, 5.78], [11.021, 5.707, 8.769], [10.813, 7.296, 1.712]], "Sr": [[6.622, 0.075, 9.337], [3.02, 3.413, 4.613], [11.528, 8.265, 10.562], [5.103, 6.301, 6.912], [7.517, 7.602, 2.082], [1.144, 11.62, 5.064], [4.281, 7.399, 3.602], [1.519, 9.929, 2.02], [11.143, 2.464, 10.953], [0.27, 8.953, 7.299], [3.163, 1.765, 0.1], [4.222, 0.226, 3.689], [2.541, 0.866, 7.868]]}}, "structure_relaxed_by_dft": {"cubic_cell_side_angstrom": 11.636, "positions_angstrom": {"Al": [[10.309, 9.068, 4.403], [7.15, 10.372, 3.223], [0.54, 1.58, 2.343], [5.456, 2.938, 9.187], [8.111, 2.474, 10.624]], "La": [[1.617, 5.331, 1.249], [9.519, 10.872, 0.25], [9.846, 11.53, 7.841], [11.057, 2.985, 6.286], [6.747, 1.774, 1.767], [6.201, 4.741, 3.604], [3.385, 8.757, 9.108], [7.845, 4.92, 8.054], [9.614, 0.339, 3.956], [5.136, 9.954, 0.297], [4.877, 6.046, 11.122], [6.956, 9.163, 5.983], [8.905, 6.247, 5.023], [2.418, 4.589, 8.864], [8.827, 5.448, 11.545], [7.927, 8.532, 9.479], [9.955, 3.638, 2.66], [6.905, 1.981, 5.664], [0.84, 6.082, 5.289]], "O": [[10.322, 7.555, 3.213], [8.972, 0.984, 10.233], [1.176, 0.96, 10.274], [0.655, 7.691, 1.283], [9.12, 1.469, 6.192], [9.952, 9.686, 9.484], [9.686, 7.974, 0.665], [2.071, 5.66, 3.381], [6.385, 2.129, 7.926], [11.54, 1.911, 4.026], [8.501, 9.428, 3.989], [7.445, 4.38, 5.851], [1.99, 0.644, 2.506], [2.905, 10.882, 11.216], [10.264, 5.106, 7.383], [3.765, 2.486, 9.24], [5.335, 9.655, 9.456], [10.62, 7.754, 5.64], [5.298, 6.031, 1.833], [2.222, 7.799, 5.952], [3.158, 1.231, 5.566], [3.624, 6.509, 8.85], [7.422, 10.129, 11.205], [8.335, 5.377, 2.618], [0.085, 4.497, 9.619], [10.798, 5.653, 1.288], [1.295, 10.013, 9.327], [6.344, 2.318, 10.662], [5.32, 2.52, 3.53], [6.733, 7.099, 4.493], [0.824, 3.096, 1.444], [8.238, 2.337, 3.557], [9.8, 6.473, 9.595], [3.757, 8.048, 11.415], [0.22, 1.05, 7.204], [6.616, 11.353, 4.588], [10.642, 4.694, 4.591], [10.634, 1.082, 1.61], [0.281, 10.445, 0.036], [1.541, 4.181, 6.561], [2.97, 9.679, 4.229], [4.981, 0.472, 1.203], [4.442, 5.24, 4.938], [11.257, 10.191, 3.381], [7.752, 10.376, 7.732], [7.132, 6.841, 11.088], [5.864, 9.396, 2.564], [7.416, 7.235, 7.443], [8.551, 3.064, 0.608], [5.692, 4.67, 9.025], [8.022, 11.412, 2.125], [10.414, 10.38, 5.824], [0.531, 6.776, 8.449], [4.627, 8.73, 6.175], [2.457, 10.194, 6.85], [3.015, 4.52, 11.235], [8.856, 3.772, 9.756]], "Si": [[1.387, 11.018, 10.619], [3.098, 9.161, 5.78], [10.98, 5.686, 8.739], [10.765, 7.282, 1.695]], "Sr": [[6.578, 0.055, 9.322], [3.0, 3.377, 4.589], [11.536, 8.225, 10.537], [5.101, 6.297, 6.867], [7.44, 7.591, 2.041], [1.161, 11.573, 5.052], [4.181, 7.332, 3.58], [1.551, 9.872, 2.014], [11.111, 2.48, 10.945], [0.243, 8.936, 7.304], [3.171, 1.784, 0.084], [4.227, 0.201, 3.662], [2.54, 0.851, 7.86]]}}, "run_times": ["melt and quench on the learned potential PET-MAD-S 1.6 (with VASP's single points, to correct its pressure), 6 runs (96 to 99 atoms): 6,848 to 7,139 s each on 4 vCPUs (AMD EPYC).", "r²SCAN+rVV10 relaxation in VASP, 6 runs (96 to 99 atoms): 531 to 4,820 s each on 16 vCPUs (AMD EPYC, Intel Xeon).", "r²SCAN response to a field in VASP, 4 runs (96 to 99 atoms): 1,920 to 3,274 s each on 16 vCPUs (AMD EPYC, Intel Xeon).", "r²SCAN+rVV10 force constants in VASP, 4 runs (96 to 99 atoms): 1,040 to 1,668 s each on 16 vCPUs (AMD EPYC, Intel Xeon).", "r²SCAN+rVV10 elastic constants in VASP, 6 runs (96 to 99 atoms): 1,469 to 2,708 s each on 16 vCPUs (AMD EPYC, Intel Xeon).", "HSE06 levels in VASP, 4 runs (96 to 99 atoms): 464 to 616 s each on 16 vCPUs (AMD EPYC, Intel Xeon).", "r²SCAN optical spectrum in VASP, 4 runs (96 to 99 atoms): 998 to 1,326 s each on 16 vCPUs (AMD EPYC, Intel Xeon)."]}